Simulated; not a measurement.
{"formula": "Sc2ZrIr2", "space_group": "P-3m1", "property": "relaxed structure and formation energy", "method": {"name": "r²SCAN", "program": "dft", "known_error": "On alloys and other crystals with few anions or none in our tests, it missed measured formation enthalpies by 0.05 eV per atom and volumes by 1.5% on average. Its competing phases and elements may have used any of our builds. Put on one zero, their energies agreed within 0.13 meV per atom in nine of ten, but about one magnetic run in fifty ended in another state."}, "notes": ["A learned potential took the relaxation's first steps, and DFT finished it. No distortion of lower symmetry was looked for, except any that an order of spins or orbitals brings, so the crystal may be unstable against one.", "The values with spin–orbit coupling rest on a further run, with no atom moved. All the others leave it out.", "The hull is built from a list of measured and predicted phases of these elements, in the same method. Most of those were relaxed by a learned potential and then loosely by DFT, which in a few left the potential's cell as it was.", "In our tests the cohesive energies of 22 transition metals missed by 0.4 eV per atom on average, and a compound carries its elements' errors in proportion.", "The states at the Fermi level are averaged over about 0.1 eV.", "The formation energy is relative to hcp Sc (ferromagnetic in r²SCAN, unlike the real metal; the moments lower that metal by about 40 meV per Sc atom), ω-Zr (lower in r²SCAN than its usual form) and fcc Ir.", "Our list of phases has no other structure of this formula, so none was compared."], "structure": {"cell": {"a": 4.496, "c": 5.686}, "sites": [["Sc", "2d", "1/3", "2/3", 0.3467], ["Zr", "1a", 0, 0, 0], ["Ir", "2d", "1/3", "2/3", 0.8391]], "relaxed_in": "r²SCAN", "before_relaxation": {"source": "a calculated one from the Alexandria database", "space_group": "P-3m1", "cell": {"a": 4.525, "c": 5.693}, "sites": [["Sc", "2d", "1/3", "2/3", 0.3464], ["Zr", "1a", 0, 0, 0], ["Ir", "2d", "1/3", "2/3", 0.8381]]}}, "values": {"formation_energy_eV_per_atom": -0.914, "energy_above_hull_meV_per_atom": 37, "cohesive_energy_eV_per_atom": 6.51, "band_gap_eV": 0.0, "states_at_fermi_level_per_eV_per_atom": 0.53, "unenhanced_sommerfeld_coefficient_mJ_per_K2_per_mol_of_atoms": 1.24, "density_g_per_cm3": 9.44, "volume_Å3_per_atom": 19.9, "magnetic_order": "none", "formation_energy_with_spin_orbit_eV_per_atom": -0.907, "band_gap_with_spin_orbit_eV": 0.0, "states_at_fermi_level_with_spin_orbit_per_eV_per_atom": 0.56, "dimensions_of_bonding": 3, "is_polar": false, "nearest_neighbours_Å": {"Zr–Ir": 2.75, "Sc–Ir": 2.8}, "neighbours": {"Sc": "5 Ir (4 at 2.80 and 1 at 2.89 Å), 3 Sc at 3.13 Å and 3 Zr at 3.26 Å", "Zr": "6 Ir at 2.75 Å and 6 Sc at 3.26 Å", "Ir": "3 Zr at 2.75 Å, 5 Sc (4 at 2.80 and 1 at 2.89 Å) and 3 Ir at 3.18 Å"}, "lowest_mixture_of_other_formulas": [{"formula": "ScZrIr", "space_group": "Pnma", "share_of_atoms": 0.6, "formation_energy_eV_per_atom": -0.838, "structure_is_by_analogy": true}, {"formula": "ScIr", "space_group": "Pm-3m", "share_of_atoms": 0.4, "formation_energy_eV_per_atom": -1.122, "structure_is_from": "the Materials Project"}], "energy_above_that_mixture_meV_per_atom": 37}, "notes_on_the_results": {"notes": ["No lower state came from starting with parallel or opposed spins."]}, "run_times": {"relaxation_and_ground_state": ["The learned potential PET-MAD, first guess at the structure, which DFT may not use (5 atoms): 13 s on 4 vCPUs (AMD EPYC).", "r²SCAN single point, 7 runs: from 7 s (5 atoms, 100 k-points, spin-polarised) to 14 s (10 atoms, 192 k-points, spin-polarised, light settings) on 4 vCPUs (AMD EPYC), summing to 72 s.", "r²SCAN single point, 2 runs (10 atoms, 192 k-points, spin-polarised, light settings): 10 to 12 s each on 16 vCPUs (AMD EPYC).", "r²SCAN relaxation (5 atoms, 448 k-points, 6 steps): 15 s on 4 vCPUs (AMD EPYC).", "r²SCAN relaxation (5 atoms, 972 k-points, 6 steps): 10 s on 16 vCPUs (AMD EPYC).", "r²SCAN single point with band energies (5 atoms, 525 k-points, bands at 231 k-points): 14 s on 4 vCPUs (AMD EPYC).", "r²SCAN single point with density of states (5 atoms, 240 k-points, 1,920-point k-mesh for the density of states): 10 s on 4 vCPUs (AMD EPYC).", "r²SCAN+SOC single point with density of states (5 atoms, 240 k-points, 1,920-point k-mesh for the density of states): 12 s on 16 vCPUs (AMD EPYC).", "Together these used 20 vCPU-minutes."]}}